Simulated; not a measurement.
{"reaction": "SiH4 + NH3 → SiH3(NH2) + H2", "what": "Exchange of H in silane with NH3, in the gas", "ligands": {"NH2": "amido"}, "about": "Each species is calculated as one uncharged molecule in vacuum, in its lowest form found, whatever its form in a real solid, liquid or vapour. Molecules are chosen to fill series, and some have never been made.", "series": ["Exchange of H in MH4 with NH3, in the gas", "Exchange of X in SiH3X with NH3, in the gas", "Exchange of X in SiX4 with NH3, in the gas", "Exchange of H in SiH3Z with NH3, in the gas", "Exchange of H in SiHZ3 with NH3, in the gas", "Exchange of H in SiH4 with a co-reactant, in the gas"], "method": {"program": "The DFT code, in Gaussian basis sets, with all electrons and scalar relativity (X2C).", "structures": "Shapes, conformers and spins were searched with the learned potential OrbMol-v2. The lowest few of each spin were then relaxed in PBE0-D3(BJ), which also gave the harmonic vibrations. That used x2c-TZVPPall on C and H, and the energies' basis on other atoms.", "energies": "Single points on those structures, each with a search for lower electronic states, in x2c-TZVPPall (quadruple zeta from K on) with added diffuse functions, and with no counterpoise correction. Open shells are unrestricted, and so is a singlet where that lowers it. Each species has the spin that is lowest in ωB97M-V, which is the main method. ωB97M(2) is a double hybrid.", "CCSD(T)": "On restricted Hartree–Fock orbitals, in x2c-TZVPPall, plus MP2's change on going to x2c-QZVPPall with added diffuse functions. Hf to Hg instead have cc-pwCVTZ-PP and cc-pwCVQZ-PP, with core potentials. The valence is correlated, with any shells just under it, and the rest is frozen. It isn't extrapolated to a complete basis.", "thermal_terms": "An ideal gas at 1 bar, of rigid rotors with PBE0-D3(BJ)'s unscaled harmonic vibrations. The entropy of modes under about 100 cm⁻¹ is damped by Grimme's formula. Only one conformer counts, so entropies and free energies of floppy molecules are rough. All the methods share these terms, and the spin–orbit shift.", "charges_and_bond_orders": "Intrinsic charges and spin populations come from the DFT code's own form of intrinsic atomic orbitals, and bond orders are Wiberg–Mayer indices in similar orbitals.", "spin_orbit_coupling": "Only degenerate radicals' first-order lowering is counted, from their PBE0 orbitals, or for a free atom from the DFT code's built-in PBE atom."}, "check_against_measurements": "On 30 measured exchange enthalpies (nearly all the mean, per ligand, of replacing all of a centre's halides, methyls or hydrides with HF or water), ωB97M-V is off by a mean of 5 kJ/mol (11%), and passes the marks that were set beforehand. Its changes between like molecules are 19% off, and 58 of the 58 clear ones have the right sign. The other methods' mean errors are PBE0-D3(BJ) 15% on 32, r²SCAN-D4 10% on 32, ωB97M(2) 9.7%, CCSD(T) 7.6%. Cases that the two ωB97M functionals were probably fitted to don't count for those.", "check_of_the_search": "Of 139 random reactions that were searched again, with 2.5 times the effort and other random starts, 0 of 263 species and 2 of 32 saddles came out over 4 kJ/mol lower. The largest fall in a barrier was 41 kJ/mol (13%). The reaction enthalpies moved by a mean of 0.1 kJ/mol (0.04%). That leaves out 1 whose repeat hadn't ended.", "products_less_reactants": {"enthalpy_at_298_K_kJ_per_mol": {"ωB97M-V": -30.1, "PBE0-D3(BJ)": -25.5, "r²SCAN-D4": -31.5, "ωB97M(2)": -29.1, "CCSD(T)": -30.4}, "agreement": "The 5 values agree on its sign. They span 6 kJ/mol, or 20% of ωB97M-V's.", "its_parts_kJ_per_mol": {"ωB97M-V electronic energy": -18.3, "spin–orbit shift": 0.0, "PBE0-D3(BJ) zero-point energy": -13.7, "heating to 298 K": 1.8}, "PBE0-D3(BJ)_entropy_at_298_K_J_per_mol_K": -2, "ωB97M-V_Gibbs_energy_at_1_bar_kJ_per_mol": {"298 K": -29, "500 K": -30, "700 K": -32}, "D3(BJ)_dispersion's_part_of_PBE0's_value_kJ_per_mol": -2.5}, "barrier": {"path": "One step, in the reactant's spin, in which one molecule of the co-reactant binds to the centre, and passes a hydrogen to the leaving ligand's donor atom. No other mechanism was searched, and one may be faster. Any complex of the two reactants isn't calculated here. Where a Lewis acid meets a base such as NH3 or H2O, the barrier from their complex can be higher by 100 kJ/mol or more.", "search": "It's the lowest found in 16 tries with the learned potential OrbMol-v2, refined in PBE0-D3(BJ). It was followed downhill to both sides in PBE0-D3(BJ) too.", "check_against_measurements": "This kind of step is unchecked, as the check had no such case. A check on 9 measured activation energies (of β-hydride elimination from alkyls of B, Al and Ga, and of the decay of SiH4, Si2H6 and GeH4) missed its marks, as only 5 gave a saddle in PBE0. With ωB97M-V added for such saddles, 9 of the same cases give one, and ωB97M-V is off by a mean of 10 kJ/mol (6.3%), and most on Si2H6, whose saddle lies under its products. Its changes between like molecules are 83% off, and too few are clear for a verdict.", "from_the_separate_reactants_to_the_saddle_without_tunnelling": {"enthalpy_at_298_K_kJ_per_mol": {"ωB97M-V": 171.7, "PBE0-D3(BJ)": 156.2, "r²SCAN-D4": 155.8, "ωB97M(2)": 179.0, "CCSD(T)": 181.3}, "agreement": "The 5 values agree on its sign. They span 26 kJ/mol, or 15% of ωB97M-V's.", "its_parts_kJ_per_mol": {"ωB97M-V electronic energy": 181.0, "spin–orbit shift": 0.0, "PBE0-D3(BJ) zero-point energy": -3.1, "heating to 298 K": -6.2}, "PBE0-D3(BJ)_entropy_at_298_K_J_per_mol_K": -125, "ωB97M-V_Gibbs_energy_at_1_bar_kJ_per_mol": {"298 K": 209, "500 K": 235, "700 K": 260}, "D3(BJ)_dispersion's_part_of_PBE0's_value_kJ_per_mol": -6.6}, "saddle_in_PBE0-D3(BJ)": {"imaginary_wavenumber_cm⁻¹": 1365, "breaking": [{"bond": "N–H", "length_Å": 1.193, "order": 0.52}, {"bond": "Si–H", "length_Å": 1.882, "order": 0.33}], "forming": [{"bond": "H–H", "length_Å": 1.169, "order": 0.3}, {"bond": "Si–N", "length_Å": 1.877, "order": 0.6}], "moving_hydrogen's_intrinsic_charge_e": 0.26, "centre's_intrinsic_charge_e": 0.68, "atoms_Å": "Si 0.000 0.000 0.000; H 1.187 -0.310 -1.428; H -1.191 0.334 0.876; H 0.227 -1.427 0.327; H 0.990 1.013 0.433; N -0.893 0.351 -1.614; H 0.200 0.023 -1.959; H -1.173 1.313 -1.766; H -1.667 -0.266 -1.836"}}, "rates": {"method": "Transition-state theory for this one path, with no tunnelling or recrossing, for a free precursor molecule in 100 Pa of the co-reactant. It's capped where the step or its reverse would outrun the collisions of hard spheres 5 Å across. Where the two bind by over about 90 kJ/mol, most of the precursor can be held as their complex, and reacts more slowly than this. It's the forward rate alone, in the high-pressure limit, so a small molecule at a reactor's pressure can be far slower, and a surface far faster. The rates aren't checked against measurements, and an error of 10 kJ/mol changes one 8-fold at 300 °C. The methods share their entropies, whose error can be tenfold too, and isn't in the spread.", "200 °C": {"log10_of_the_rate_per_s": {"ωB97M-V": -15.5, "PBE0-D3(BJ)": -13.8, "r²SCAN-D4": -13.8, "ωB97M(2)": -16.3, "CCSD(T)": -16.6}, "spread_across_methods_in_powers_of_ten": 2.8, "in_ωB97M-V": {"set_by": "the saddle", "ΔH_kJ_per_mol": 172, "log10_of_the_prefactor_of_exp(−ΔH/RT)_per_s": 3.4}}, "300 °C": {"log10_of_the_rate_per_s": {"ωB97M-V": -12.1, "PBE0-D3(BJ)": -10.7, "r²SCAN-D4": -10.7, "ωB97M(2)": -12.8, "CCSD(T)": -13.0}, "spread_across_methods_in_powers_of_ten": 2.3, "in_ωB97M-V": {"set_by": "the saddle", "ΔH_kJ_per_mol": 172, "log10_of_the_prefactor_of_exp(−ΔH/RT)_per_s": 3.6}}, "400 °C": {"log10_of_the_rate_per_s": {"ωB97M-V": -9.7, "PBE0-D3(BJ)": -8.5, "r²SCAN-D4": -8.5, "ωB97M(2)": -10.3, "CCSD(T)": -10.5}, "spread_across_methods_in_powers_of_ten": 2.0, "in_ωB97M-V": {"set_by": "the saddle", "ΔH_kJ_per_mol": 173, "log10_of_the_prefactor_of_exp(−ΔH/RT)_per_s": 3.7}}}, "species": [{"species": "SiH4", "name": "silane", "formula": "H4Si", "spin": "singlet", "starts_relaxed": {"by the learned potential": 16, "by DFT, until clearly higher": 3}, "in_PBE0-D3(BJ)": {"bonds_to_the_centre": [{"ligand": "H", "count": 4, "distances_Å": {"Si–H": 1.484}, "bond_order": 0.98, "relaxed_force_constant_N_per_m": 286, "ligand's_intrinsic_charge_e": -0.11}], "angles_degrees": {"H–Si–H": [109]}, "centre's_charge_e": {"intrinsic": 0.46, "Bader": 2.68}, "dipole_moment_D": 0.0, "highest_filled_level_eV": -9.85, "orbital_gap_eV": 9.75, "zero_point_energy_kJ_per_mol": 81.3, "entropy_at_298_K_J_per_mol_K": 205, "strongest_harmonic_infrared_bands_[cm⁻¹,km/mol]": [[904, 364], [2238, 315]], "atoms_Å": "Si 0.000 0.000 0.000; H -0.189 -1.051 -1.030; H -1.316 0.583 0.359; H 0.622 -0.597 1.207; H 0.883 1.065 -0.537"}}, {"species": "NH3", "name": "ammonia", "formula": "H3N", "smiles": "N", "spin": "singlet"}, {"species": "SiH3(NH2)", "name": "aminosilane", "formula": "H5NSi", "spin": "singlet", "starts_relaxed": {"by the learned potential": 24, "by DFT, until clearly higher": 3}, "in_PBE0-D3(BJ)": {"bonds_to_the_centre": [{"ligand": "H", "count": 3, "distances_Å": {"Si–H": 1.485}, "bond_order": 0.94, "relaxed_force_constant_N_per_m": 283, "ligand's_intrinsic_charge_e": -0.14}, {"ligand": "NH2", "count": 1, "distances_Å": {"Si–N": 1.721}, "bond_order": 0.92, "relaxed_force_constant_N_per_m": 386, "ligand's_intrinsic_charge_e": -0.36}], "angles_degrees": {"H–Si–H": [107, 111], "H–Si–N": [108, 116]}, "centre's_charge_e": {"intrinsic": 0.81, "Bader": 2.83}, "dipole_moment_D": 1.26, "highest_filled_level_eV": -7.46, "orbital_gap_eV": 7.09, "zero_point_energy_kJ_per_mol": 131.9, "entropy_at_298_K_J_per_mol_K": 264, "strongest_harmonic_infrared_bands_[cm⁻¹,km/mol]": [[393, 173], [920, 143], [978, 249], [2172, 169], [2226, 208]], "atoms_Å": "Si 0.000 0.000 0.000; H -0.467 -1.001 -0.991; H 0.239 1.310 -0.655; H -1.098 0.192 0.994; N 1.500 -0.551 0.638; H 2.062 0.069 1.198; H 1.583 -1.497 0.972"}}, {"species": "H2", "name": "hydrogen", "formula": "H2", "smiles": "[H][H]", "spin": "singlet"}], "run_times": ["search over shapes, conformers and spins, with the learned potential OrbMol-v2, 4 runs (2 to 7 atoms): 9 to 56 s each on 4 vCPUs (AMD EPYC).", "PBE0-D3(BJ) relaxations and vibrations, in the DFT code, 4 runs (2 to 7 atoms): 3 to 23 s each on 4 vCPUs (AMD EPYC).", "single points in four functionals, with PBE0's charges and bond orders, in the DFT code, 5 runs (2 to 9 atoms): 10 to 25 s each on 4 vCPUs (AMD EPYC).", "CCSD(T) in a triple-zeta basis, and MP2 in a quadruple-zeta one, in the DFT code, 4 runs (2 to 7 atoms): 3 to 10 s each on 4 vCPUs (AMD EPYC).", "search for the saddle point, with the learned potential OrbMol-v2 (9 atoms): 47 s on 4 vCPUs (AMD EPYC).", "PBE0-D3(BJ) saddle search and vibrations, in the DFT code (9 atoms): 29 s on 4 vCPUs (AMD EPYC).", "CCSD(T) in a triple-zeta basis, and MP2 in a quadruple-zeta one, in the DFT code (9 atoms): 8 s on 8 vCPUs (AMD EPYC)."]}